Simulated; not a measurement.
{"formula": "AgPS3", "space_group": "C2/m", "property": "infrared spectrum", "method": {"name": "r²SCAN, from the harmonic vibrations at Γ and the Born charges", "program": "dft", "known_error": "In our tests of r²SCAN on 200 measured infrared and Raman lines of 41 crystals, half of the frequencies were within 1.6% and nine in ten within 7%, soft ones worst, but no intensity was compared with a measurement."}, "notes": ["By symmetry, the optical modes are 8Ag + 7Bg, seen in Raman spectra alone; and 4Au + 8Bu, seen in infrared spectra alone.", "The lines are at their harmonic, transverse frequencies. Stability away from Γ wasn't calculated. Intensities are areas, averaged over directions and for a mole of the formula as it's written. A relative one has the largest as 100, and is null where symmetry forbids the line. Brackets give the direction of the field that is absorbed. Only the main shares of the kinetic energy are given. A line with no motion named may still stretch bonds.", "The remaining notes are on the crystal's structure and ground state.", "r²SCAN puts Cu's and Ag's filled d levels too high, so such a compound's gap is typically 0.6 to 1.1 eV too narrow, and can close."], "caution": "Some of these results are doubtful; see the notes after them.", "values": {"infrared_active_lines": 12, "strongest_line_cm-1": 484, "its_intensity_km_per_mol": 768, "total_intensity_km_per_mol": 1724, "highest_polar_longitudinal_frequency_cm-1": 636, "lines": [{"frequency_cm-1": 35, "symmetry": "Bg", "relative_intensity": null, "raman_active": true, "kinetic_energy": "Ag 90%"}, {"frequency_cm-1": 50, "symmetry": "Bg", "relative_intensity": null, "raman_active": true, "kinetic_energy": "Ag 93%"}, {"frequency_cm-1": 62, "symmetry": "Bu (⊥ b)", "relative_intensity": 1, "raman_active": false, "kinetic_energy": "Ag 47%, S 42%"}, {"frequency_cm-1": 64, "symmetry": "Ag", "relative_intensity": null, "raman_active": true, "kinetic_energy": "Ag 89%"}, {"frequency_cm-1": 85, "symmetry": "Bg", "relative_intensity": null, "raman_active": true, "kinetic_energy": "S 98%", "motion": "turns P₂S₆ groups"}, {"frequency_cm-1": 87, "symmetry": "Bu (⊥ b)", "relative_intensity": 4, "raman_active": false, "kinetic_energy": "S 56%, Ag 36%"}, {"frequency_cm-1": 92, "symmetry": "Au (∥ b)", "relative_intensity": 2, "raman_active": false, "kinetic_energy": "Ag 50%, S 32%, P 18%"}, {"frequency_cm-1": 106, "symmetry": "Bu (⊥ b)", "relative_intensity": 4, "raman_active": false, "kinetic_energy": "S 72%, Ag 22%", "motion": "bends P₂S₆ groups"}, {"frequency_cm-1": 142, "symmetry": "Bg", "relative_intensity": null, "raman_active": true, "kinetic_energy": "S 67%, P 20%", "motion": "turns P₂S₆ groups"}, {"frequency_cm-1": 148, "symmetry": "Ag", "relative_intensity": null, "raman_active": true, "kinetic_energy": "S 78%, P 21%", "motion": "turns P₂S₆ groups"}, {"frequency_cm-1": 179, "symmetry": "Au (∥ b)", "relative_intensity": 0, "raman_active": false, "kinetic_energy": "S 97%", "motion": "bends P₂S₆ groups"}, {"frequency_cm-1": 189, "symmetry": "Bg", "relative_intensity": null, "raman_active": true, "kinetic_energy": "S 99%", "motion": "bends P₂S₆ groups"}, {"frequency_cm-1": 201, "symmetry": "Ag", "relative_intensity": null, "raman_active": true, "kinetic_energy": "S 85%", "motion": "bends P₂S₆ groups"}, {"frequency_cm-1": 207, "symmetry": "Au (∥ b)", "relative_intensity": 2, "raman_active": false, "kinetic_energy": "S 91%", "motion": "bends P₂S₆ groups"}, {"frequency_cm-1": 234, "symmetry": "Ag", "relative_intensity": null, "raman_active": true, "kinetic_energy": "S 81%", "motion": "bends P₂S₆ groups"}, {"frequency_cm-1": 240, "symmetry": "Bu (⊥ b)", "relative_intensity": 6, "raman_active": false, "kinetic_energy": "S 89%", "motion": "bends P₂S₆ groups"}, {"frequency_cm-1": 255, "symmetry": "Bg", "relative_intensity": null, "raman_active": true, "kinetic_energy": "S 74%, P 25%", "motion": "bends P₂S₆ groups"}, {"frequency_cm-1": 255, "symmetry": "Bu (⊥ b)", "relative_intensity": 2, "raman_active": false, "kinetic_energy": "S 86%", "motion": "bends P₂S₆ groups"}, {"frequency_cm-1": 295, "symmetry": "Ag", "relative_intensity": null, "raman_active": true, "kinetic_energy": "S 74%, P 25%", "motion": "bends P₂S₆ groups"}, {"frequency_cm-1": 372, "symmetry": "Bg", "relative_intensity": null, "raman_active": true, "kinetic_energy": "P 54%, S 46%", "motion": "stretches P–S antisymmetrically"}, {"frequency_cm-1": 385, "symmetry": "Bu (⊥ b)", "relative_intensity": 12, "raman_active": false, "kinetic_energy": "S 87%", "motion": "stretches P–S"}, {"frequency_cm-1": 418, "symmetry": "Ag", "relative_intensity": null, "raman_active": true, "kinetic_energy": "S 99%", "motion": "stretches P–S symmetrically"}, {"frequency_cm-1": 484, "symmetry": "Bu (⊥ b)", "relative_intensity": 100, "raman_active": false, "kinetic_energy": "P 50%, S 50%", "motion": "stretches P–S"}, {"frequency_cm-1": 540, "symmetry": "Au (∥ b)", "relative_intensity": 3, "raman_active": false, "kinetic_energy": "P 62%, S 38%", "motion": "stretches P–S"}, {"frequency_cm-1": 575, "symmetry": "Ag", "relative_intensity": null, "raman_active": true, "kinetic_energy": "P 66%, S 34%", "motion": "stretches P–S symmetrically"}, {"frequency_cm-1": 592, "symmetry": "Bu (⊥ b)", "relative_intensity": 88, "raman_active": false, "kinetic_energy": "P 62%, S 38%", "motion": "stretches P–S antisymmetrically"}, {"frequency_cm-1": 603, "symmetry": "Ag", "relative_intensity": null, "raman_active": true, "kinetic_energy": "P 62%, S 38%", "motion": "stretches P–S"}]}, "structure": {"cell": {"a": 11.604, "b": 7.022, "c": 7.064, "beta": 129.31}, "sites": [["Ag", "4g", 0, 0.23, 0], ["P", "4i", 0.1523, 0, 0.5886], ["S", "4h", 0, 0.2215, 0.5], ["S", "4i", 0.2, 0, 0.3601], ["S", "4i", 0.3227, 0, 0.9469]], "relaxed_in": "r²SCAN", "starting_structure": "a measured one from the Crystallography Open Database"}, "ground_state": {"method": "r²SCAN", "program": "dft", "energy_above_hull_meV_per_atom": 6, "magnetic_order": "none"}, "notes_on_the_results": {"notes": ["The second strongest line, at 592 cm⁻¹, is 88% as strong as the strongest, so a small error could make them change places.", "The Born charges, as means over directions and each element's atoms, are 1.15 for Ag, 2.80 for P and −1.32 for S.", "The remaining notes are on the crystal's structure and ground state.", "Its volume ends 5% larger than in the measured structure from which it began, which is beyond the usual error."]}, "run_times": {"this_property": ["r²SCAN DFPT Γ-point phonons, permittivity and Born charges with their ground state (10 atoms, 4×4×4 k-mesh, 4×4×4 k-mesh for the density and further k-points of its own for the field's response): 23 s on 16 vCPUs (AMD EPYC)."]}}